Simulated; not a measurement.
{"formula": "BaFe2(P2O7)F2", "space_group": "Pmmn", "property": "electric field gradients and quadrupole couplings", "method": {"name": "r²SCAN+U (U = 2.5 eV on Fe)", "program": "dft", "known_error": "In our tests on 74 crystals, none a known magnet or with a U, 83 quadrupole couplings lay typically 10% from the measured ones, but small ones can be far off, and in four salts with nearly degenerate d orbitals Fe's Mössbauer splittings were mostly 1.6 to 3 times too large."}, "notes": ["The gradients are for atoms at rest. Vzz is the tensor's principal value of largest size. A coupling is the size of eQVzz/h, for the isotope's tabulated quadrupole moment Q (Stone, IAEA, INDC(NDS)-0833, 2021). A site's number counts its element's sites in the structure's order.", "The gradients are those of the magnetic state, whose order, uneven filling of the orbitals or slight distortion can give a site a gradient or an asymmetry that the structure's symmetry forbids. Where it makes a site's atoms differ, the largest is given. An NQR line leaves out the hyperfine field of that order, which would split it.", "The remaining notes are on the crystal's structure and ground state.", "In our tests on oxides, the gap in r²SCAN with a U missed measured ones by 0.5 eV on average, and was about as often too wide as too narrow.", "r²SCAN+U can choose the wrong magnetic order, or give one to a crystal that really has none."], "caution": "Some of these results are doubtful; see the notes after them.", "values": {"sites": {"Ba": {"Vzz_1e21_V_per_m2": 5.9, "asymmetry": 0.28, "isotope": "137Ba", "quadrupole_coupling_size_MHz": 33.7, "highest_NQR_line_MHz": 17.1}, "Fe": {"Vzz_1e21_V_per_m2": 13.6, "asymmetry": 0.66}, "P": {"Vzz_1e21_V_per_m2": 5.63, "asymmetry": 0.16}, "O1": {"Vzz_1e21_V_per_m2": 12.7, "asymmetry": 0.35, "Vzz_axis": "along b", "isotope": "17O", "quadrupole_coupling_size_MHz": 7.87, "highest_NQR_line_MHz": 2.31}, "O2": {"Vzz_1e21_V_per_m2": 8.21, "asymmetry": 0.45, "Vzz_axis": "towards a neighbouring P", "isotope": "17O", "quadrupole_coupling_size_MHz": 5.08, "highest_NQR_line_MHz": 1.47}, "O3": {"Vzz_1e21_V_per_m2": 8.72, "asymmetry": 0.43, "Vzz_axis": "towards a neighbouring P", "isotope": "17O", "quadrupole_coupling_size_MHz": 5.4, "highest_NQR_line_MHz": 1.57}, "F": {"Vzz_1e21_V_per_m2": 2.7, "asymmetry": 0.96}}}, "structure": {"origin_choice": 2, "cell": {"a": 6.888, "b": 11.848, "c": 4.595}, "sites": [["Ba", "2a", 0.25, 0.25, 0.3913], ["Fe", "4c", 0, 0, 0], ["P", "4e", 0.25, 0.6257, 0.5134], ["O", "2b", 0.25, 0.75, 0.3702], ["O", "4e", 0.25, 0.5476, 0.2521], ["O", "8g", 0.0657, 0.6167, 0.6925], ["F", "4e", 0.25, 0.1135, 0.8688]], "relaxed_in": "r²SCAN+U (U = 2.5 eV on Fe)", "starting_structure": "a measured one from the Crystallography Open Database"}, "ground_state": {"method": "r²SCAN+U", "program": "dft", "energy_above_hull_meV_per_atom": 0, "magnetic_order": "antiferromagnetic"}, "notes_on_the_results": {"notes": ["By Löwdin's projections, O1's p orbital along the axis of Vzz holds 1.48 electrons, and the two across it 1.80 each on average; O2's p orbital along the axis of Vzz holds 1.58 electrons, and the two across it 1.79 each on average; O3's p orbital along the axis of Vzz holds 1.57 electrons, and the two across it 1.79 each on average. These counts move charge from anions to cations, so they compare only between sites with like neighbours, and to about 0.03 electron. In our tests such counts followed large changes of a gradient, but not always those of about 10%.", "Where the asymmetry is near 1, Vzz's sign and axis say little.", "The remaining notes are on the crystal's structure and ground state.", "The electrons with a U may settle in several states, and this is the lowest that a search found in this cell."]}, "run_times": {"this_property": ["r²SCAN+U single point with electric field gradients (56 atoms, 48 k-points, spin-polarised): 70 s on 16 vCPUs (AMD EPYC).", "r²SCAN+U single point (56 atoms, 48 k-points, spin-polarised): 1.7 min on 16 vCPUs (AMD EPYC).", "Together these used 45 vCPU-minutes."]}}